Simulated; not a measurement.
{"formula": "Rh4ZnGa3", "space_group": "R-3m", "property": "relaxed structure and formation energy", "method": {"name": "r²SCAN", "program": "dft", "known_error": "On alloys and other crystals with few anions or none in our tests, it missed measured formation enthalpies by 0.05 eV per atom and volumes by 1.5% on average. Its competing phases and elements may have used any of our builds. Put on one zero, their energies agreed within 0.13 meV per atom in nine of ten, but about one magnetic run in fifty ended in another state."}, "notes": ["A learned potential took the relaxation's first steps, and DFT finished it. No distortion of lower symmetry was looked for, except any that an order of spins or orbitals brings, so the crystal may be unstable against one.", "The hull is built from a list of measured and predicted phases of these elements, in the same method. Most of those were relaxed by a learned potential and then loosely by DFT, which in a few left the potential's cell as it was.", "In our tests the cohesive energies of 22 transition metals missed by 0.4 eV per atom on average, and a compound carries its elements' errors in proportion.", "The states at the Fermi level are averaged over about 0.1 eV.", "A label such as Rh1 counts that element's sites, in the structure's order.", "The formation energy is relative to fcc Rh, hcp Zn and α-Ga."], "caution": "Some of these results are doubtful; see the notes after them.", "structure": {"cell": {"a": 4.233, "c": 20.754}, "sites": [["Rh", "6c", 0, 0, 0.1268], ["Rh", "6c", 0, 0, 0.3769], ["Zn", "3a", 0, 0, 0], ["Ga", "3b", 0, 0, 0.5], ["Ga", "6c", 0, 0, 0.2525]], "relaxed_in": "r²SCAN", "before_relaxation": {"source": "a guess, made by putting other elements into another crystal's structure, and relaxing or resizing it with learned potentials", "space_group": "R-3m", "cell": {"a": 4.233, "c": 20.735}, "sites": [["Rh", "6c", 0, 0, 0.1266], ["Rh", "6c", 0, 0, 0.3767], ["Zn", "3a", 0, 0, 0], ["Ga", "3b", 0, 0, 0.5], ["Ga", "6c", 0, 0, 0.2523]]}}, "values": {"formation_energy_eV_per_atom": -0.732, "energy_above_hull_meV_per_atom": 0, "cohesive_energy_eV_per_atom": 4.7, "band_gap_eV": 0.0, "states_at_fermi_level_per_eV_per_atom": 0.17, "unenhanced_sommerfeld_coefficient_mJ_per_K2_per_mol_of_atoms": 0.4, "density_g_per_cm3": 10.62, "volume_Å3_per_atom": 13.42, "magnetic_order": "none", "dimensions_of_bonding": 3, "is_polar": false, "nearest_neighbours_Å": {"Rh–Ga": 2.56, "Rh–Zn": 2.61}, "neighbours": {"Rh1": "7 Ga (3 at 2.58, 1 at 2.61 and 3 at 2.62 Å), 1 Zn at 2.63 Å and 6 Rh (3 at 2.95 and 3 at 2.99 Å)", "Rh2": "5 Ga (4 at 2.56 and 1 at 2.58 Å), 3 Zn at 2.61 Å and 6 Rh (3 at 2.99 and 3 at 3.04 Å)", "Zn": "8 Rh (6 at 2.61 and 2 at 2.63 Å) and 6 Ga at 2.96 Å", "Ga1": "8 Rh (2 at 2.56 and 6 at 2.58 Å) and 6 Ga at 3.02 Å", "Ga2": "8 Rh at 2.56 to 2.62 Å, 3 Zn at 2.96 Å and 3 Ga at 3.02 Å"}, "lowest_mixture_of_other_formulas": [{"formula": "Rh6ZnGa5", "space_group": "Cmmm", "share_of_atoms": 0.5, "formation_energy_eV_per_atom": -0.733, "structure_is_from": "Alexandria"}, {"formula": "Rh3ZnGa2", "space_group": "P-3m1", "share_of_atoms": 0.5, "formation_energy_eV_per_atom": -0.719, "structure_is_by_analogy": true}], "energy_above_that_mixture_meV_per_atom": -6}, "notes_on_the_results": {"notes": ["Learned potentials relaxed some other structures of this formula and put them higher, and DFT didn't calculate them, so one may still be lower. The nearest is in space group Pmmm, and is estimated to lie about 10 meV per atom higher.", "The relaxed crystal is itself among the listed phases, one built by analogy with a form of Mg₃Rh₄Zn.", "No lower state came from starting with parallel spins."]}, "run_times": {"relaxation_and_ground_state": ["The learned potential PET-MAD, first guess at the structure, which DFT may not use (8 atoms): 16 s on 4 vCPUs (AMD EPYC).", "r²SCAN single point, 5 runs (8 atoms): from 7 s (338 k-points, light settings) to 11 s (864 k-points) on 4 vCPUs (AMD EPYC), summing to 44 s.", "r²SCAN relaxation (8 atoms, 392 k-points, 4 steps): 12 s on 4 vCPUs (AMD EPYC).", "r²SCAN single point with band energies (8 atoms, 500 k-points, bands at 213 k-points): 7 s on 16 vCPUs (AMD EPYC).", "Together these used 6.7 vCPU-minutes."]}}